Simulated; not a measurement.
{"material": "Ag(111) on O-ended PtCoO₂(0001) (delafossite structure)", "family": "metal films on metallic oxides", "design": {"metal": "Ag(111)", "substrate": "PtCoO2(0001):O"}, "interface": "Ag(111) on O-ended PtCoO₂(0001) (delafossite structure)", "metal_structure": "fcc", "model": "A clean film on a clean face, at 0 K. It is strained to a common cell with at least six of its atoms to a layer, and never to a smaller one or a multiple of that, even where the two lattices match, so it usually meets the face at many different sites. The work of adhesion is the work to part them, or twice the metal's surface energy if that is less. The contact angle follows from it by the Young–Dupré equation.", "method": "r²SCAN+rVV10 with PAW at 450 eV, in the DFT code. The learned potential PET-MAD searched for the face's reconstruction and the film's placing, and DFT relaxed the lowest that it found, with the ceramic's lower half held and the film's outer layers rigid. There is no dipole correction. Each material's crystal and surface energy, and an insulator's band edges, were calculated once beforehand, and aren't among this design's timed runs.", "check_against_measurements": {"summary": "No measurement of wetting was found for these crystals, so the values are unchecked. On insulating oxides and halides, the same method's changes were 0.73 J/m² off, against 0.84 for predicting none.", "properties": {}}, "warnings": ["This face's ending names its highest atoms, or an ionic crystal's highest cation, which needn't make up its whole outer plane."], "caution": "Some of these results are doubtful; see the notes after them.", "work_of_adhesion_J_per_m2": 2.48, "work_to_part_J_per_m2": 2.5, "work_to_part_before_sides_relax_J_per_m2": 2.72, "work_to_part_by_PET_MAD_J_per_m2": 1.61, "contact_angle_degrees": 0, "metal_surface_energy_J_per_m2": 1.24, "ceramic_surface_energy_mean_of_both_faces_J_per_m2": 2.87, "first_layer_above_highest_ceramic_atom_angstrom": 2.09, "first_layer_to_nearest_ceramic_atom": {"Ag–Pt": {"least_angstrom": 6.0, "mean_angstrom": 6.13}, "Ag–O": {"least_angstrom": 2.22, "mean_angstrom": 2.36}, "Ag–Co": {"least_angstrom": 3.1, "mean_angstrom": 3.27}}, "in_the_top_angstrom_of_a_cell_of_the_bare_face": "1 O and 1 Co", "area_angstrom2": 47.9, "film_principal_strains": [-0.0244, -0.0244], "angle_as_laid_between_film_shortest_in_plane_bond_and_face_shortest_repeat_degrees": 21.8, "k_mesh": [4, 4, 1], "crystals": ["PtCoO₂ is indexed in R-3m, with a = 2.811 Å, c = 17.763 Å, as DFT relaxed it. It started from the Materials Project's entry mp-19210, which PET-MAD relaxed first."], "structure_relaxed_by_PET_MAD": {"cell_angstrom": [[-7.028, 2.435, 0.0], [1.406, -7.304, 0.0], [0.0, 0.0, 30.224]], "elements": ["Pt", "Pt", "Pt", "Pt", "Pt", "Pt", "Pt", "O", "O", "O", "O", "O", "O", "O", "Co", "Co", "Co", "Co", "Co", "Co", "Co", "O", "O", "O", "O", "O", "O", "O", "Pt", "Pt", "Pt", "Pt", "Pt", "Pt", "Pt", "O", "O", "O", "O", "O", "O", "O", "Co", "Co", "Co", "Co", "Co", "Co", "Co", "O", "O", "O", "O", "O", "O", "O", "Ag", "Ag", "Ag", "Ag", "Ag", "Ag", "Ag", "Ag", "Ag", "Ag", "Ag", "Ag", "Ag", "Ag", "Ag", "Ag", "Ag", "Ag", "Ag", "Ag", "Ag", "Ag", "Ag", "Ag", "Ag", "Ag", "Ag", "Ag"], "positions_angstrom": [[-1.404, -4.064, 5.5], [-2.809, -1.63, 5.5], [-4.215, 0.805, 5.5], [-5.621, -1.63, 5.5], [0.002, -1.63, 5.5], [0.002, -6.499, 5.5], [-4.215, -4.064, 5.5], [-1.405, -4.057, 7.541], [-2.811, -1.623, 7.541], [-4.216, 0.812, 7.541], [-5.622, -1.623, 7.541], [0.001, -1.623, 7.541], [0.001, -6.492, 7.541], [-4.216, -4.057, 7.541], [-2.811, -4.869, 8.509], [-4.216, -2.434, 8.509], [-5.622, 0.0, 8.509], [0.001, -4.869, 8.509], [-1.405, -2.434, 8.509], [-2.811, 0.0, 8.509], [-5.622, -4.869, 8.509], [-2.811, -3.246, 9.483], [-4.217, -0.812, 9.483], [-5.623, 1.623, 9.483], [-0.0, -3.246, 9.483], [-1.406, -0.812, 9.483], [-1.406, -5.681, 9.483], [-5.623, -3.246, 9.483], [-2.816, -3.252, 11.491], [-4.221, -0.816, 11.49], [-5.627, 1.618, 11.492], [-0.005, -3.249, 11.491], [-1.409, -0.816, 11.491], [-1.408, -5.686, 11.49], [-5.625, -3.25, 11.492], [-2.817, -3.256, 13.482], [-4.221, -0.815, 13.481], [-5.626, 1.617, 13.488], [-0.007, -3.248, 13.481], [-1.408, -0.817, 13.484], [-1.406, -5.688, 13.48], [-5.624, -3.249, 13.485], [-1.411, -4.065, 14.446], [-2.817, -1.629, 14.447], [-4.219, 0.806, 14.452], [-5.628, -1.625, 14.45], [-0.006, -1.626, 14.458], [-0.001, -6.497, 14.454], [-4.222, -4.064, 14.459], [-2.8, -4.886, 15.416], [-4.224, -2.427, 15.423], [-5.622, -0.003, 15.423], [-0.003, -4.862, 15.408], [-1.428, -2.453, 15.413], [-2.808, -0.013, 15.419], [-5.629, -4.871, 15.435], [-6.904, -2.087, 17.617], [-9.074, -0.308, 17.589], [-11.313, 1.406, 17.54], [-6.469, 0.706, 17.554], [-7.318, -4.848, 17.548], [-9.52, -3.071, 17.593], [-4.698, -3.799, 17.54], [-6.291, -3.573, 19.95], [-8.5, -1.826, 19.968], [-10.706, -0.092, 19.926], [-5.889, -0.789, 19.945], [-8.093, 0.96, 19.941], [-8.906, -4.608, 19.928], [-4.086, -5.306, 19.948], [-5.689, -5.074, 22.372], [-7.898, -3.335, 22.372], [-10.106, -1.596, 22.372], [-5.287, -2.292, 22.372], [-7.496, -0.553, 22.372], [-9.705, 1.186, 22.372], [-4.885, 0.491, 22.372], [-6.894, -2.06, 24.724], [-9.102, -0.321, 24.724], [-11.311, 1.418, 24.724], [-6.492, 0.722, 24.724], [-7.295, -4.842, 24.724], [-9.504, -3.103, 24.724], [-4.685, -3.799, 24.724]]}, "structure_relaxed_by_DFT": {"cell_angstrom": [[-7.028, 2.435, 0.0], [1.406, -7.304, 0.0], [0.0, 0.0, 30.224]], "elements": ["Pt", "Pt", "Pt", "Pt", "Pt", "Pt", "Pt", "O", "O", "O", "O", "O", "O", "O", "Co", "Co", "Co", "Co", "Co", "Co", "Co", "O", "O", "O", "O", "O", "O", "O", "Pt", "Pt", "Pt", "Pt", "Pt", "Pt", "Pt", "O", "O", "O", "O", "O", "O", "O", "Co", "Co", "Co", "Co", "Co", "Co", "Co", "O", "O", "O", "O", "O", "O", "O", "Ag", "Ag", "Ag", "Ag", "Ag", "Ag", "Ag", "Ag", "Ag", "Ag", "Ag", "Ag", "Ag", "Ag", "Ag", "Ag", "Ag", "Ag", "Ag", "Ag", "Ag", "Ag", "Ag", "Ag", "Ag", "Ag", "Ag", "Ag"], "positions_angstrom": [[-1.404, -4.064, 5.5], [-2.809, -1.63, 5.5], [-4.215, 0.805, 5.5], [-5.621, -1.63, 5.5], [0.002, -1.63, 5.5], [0.002, -6.499, 5.5], [-4.215, -4.064, 5.5], [-1.405, -4.057, 7.541], [-2.811, -1.623, 7.541], [-4.216, 0.812, 7.541], [-5.622, -1.623, 7.541], [0.001, -1.623, 7.541], [0.001, -6.492, 7.541], [-4.216, -4.057, 7.541], [-2.811, -4.869, 8.509], [-4.216, -2.434, 8.509], [-5.622, 0.0, 8.509], [0.001, -4.869, 8.509], [-1.405, -2.434, 8.509], [-2.811, 0.0, 8.509], [-5.622, -4.869, 8.509], [-2.811, -3.246, 9.483], [-4.217, -0.812, 9.483], [-5.623, 1.623, 9.483], [0.0, -3.246, 9.483], [-1.406, -0.812, 9.483], [-1.406, -5.681, 9.483], [-5.623, -3.246, 9.483], [-2.811, -3.245, 11.482], [-4.215, -0.809, 11.483], [-5.621, 1.626, 11.484], [0.002, -3.242, 11.482], [-1.403, -0.809, 11.484], [-1.402, -5.68, 11.482], [-5.62, -3.244, 11.483], [-2.813, -3.244, 13.469], [-4.214, -0.806, 13.471], [-5.621, 1.628, 13.474], [0.003, -3.236, 13.467], [-1.401, -0.807, 13.472], [-1.4, -5.681, 13.467], [-5.617, -3.242, 13.472], [-1.402, -4.054, 14.435], [-2.808, -1.62, 14.439], [-4.211, 0.817, 14.441], [-5.621, -1.616, 14.439], [0.004, -1.617, 14.446], [0.005, -6.488, 14.442], [-4.215, -4.053, 14.445], [-2.797, -4.872, 15.409], [-4.219, -2.419, 15.426], [-5.615, 0.007, 15.423], [0.004, -4.855, 15.399], [-1.415, -2.439, 15.407], [-2.802, -0.003, 15.422], [-5.621, -4.862, 15.433], [-6.879, -2.055, 17.58], [-9.06, -0.289, 17.558], [-11.291, 1.431, 17.481], [-6.455, 0.733, 17.516], [-7.289, -4.822, 17.511], [-9.494, -3.059, 17.555], [-4.67, -3.776, 17.496], [-6.275, -3.557, 19.888], [-8.486, -1.808, 19.91], [-10.694, -0.072, 19.864], [-5.87, -0.77, 19.881], [-8.077, 0.978, 19.885], [-8.892, -4.594, 19.867], [-4.072, -5.286, 19.884], [-5.707, -5.096, 22.276], [-7.916, -3.357, 22.276], [-10.125, -1.618, 22.276], [-5.305, -2.314, 22.276], [-7.514, -0.575, 22.276], [-9.723, 1.164, 22.276], [-4.904, 0.469, 22.276], [-6.912, -2.082, 24.629], [-9.121, -0.343, 24.629], [-11.33, 1.396, 24.629], [-6.51, 0.7, 24.629], [-7.313, -4.864, 24.629], [-9.522, -3.125, 24.629], [-4.703, -3.821, 24.629]]}, "work_of_adhesion_is_capped": "The calculated work to part is larger than the metal's own work of cohesion, so the work of adhesion is the latter. The work to part is the interface's, and a margin of under about 0.1 J/m² doesn't settle which would break first.", "notes_on_the_results": {"known_limit": "There is no Hubbard U, and no spin unless the metal is a magnet, so the oxide's metal ions at the cut face may be poorly described. "}, "run_times": ["search of a film's placings with PET-MAD (84 atoms): 23 s on 16 vCPUs (AMD EPYC).", "r²SCAN+rVV10 relaxation of a slab, 5 runs (28 to 84 atoms): 48 to 212 s each on 16 vCPUs (AMD EPYC)."]}